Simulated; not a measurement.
{"property": "adsorption energy", "adsorbate": "HNsBu2", "adsorbate_name": "di-sec-butylamine", "adsorbate_formula": "C8H19N", "surface": "α-cristobalite SiO₂(101) with 4.9 single silanols per nm²", "series": ["Adsorption of the secondary amines on α-cristobalite SiO₂(101) with 4.9 single silanols per nm², changing the alkyl groups", "Adsorption of HNsBu2 on the metals, nitrides and oxides that meet in selective deposition, changing the surface"], "definition": "The energy of the slab with one adsorbate, less those of the relaxed clean slab and the free adsorbate, so that a negative one means binding. It has no zero-point, thermal or spin–orbit term.", "method": "Plane-wave PAW DFT, with a dipole correction and Gaussian smearing of 0.01 eV, extrapolated to none. r²SCAN+rVV10 relaxed the slabs at a cutoff of 570 eV with the Γ point. rev-vdW-DF2, RPBE-D3, HSE06-D3 and ωB97M-V are self-consistent single points on those structures, at 510 eV (570 for ωB97M-V). D3 is the dftd3 library's, with zero damping for RPBE and Becke–Johnson damping for HSE06. The free adsorbate is in a box, at Γ, relaxed from a conformer that the learned potential OrbMol chose. The DFT code's cutoffs are the middle of a smooth edge, and its single points have its search for lower electronic states. The slab's runs have no spin, and that with the adsorbate was tested for a magnetic state.", "slab": "The slab was cut from the bulk crystal, with two sheets of tetrahedra. Its lowest layers are held at the bulk's places, and their cut bonds are capped with H. Its top was annealed with the learned potential PET-MAD-S 1.6, and r²SCAN+rVV10 then chose among several forms. Its cell has 64 O, 32 Si and 16 H, and one adsorbate on one side, which is 0.61 per nm².", "search": "The learned potential PET-MAD with D3 and another learned potential proposed poses from 240 starts and 48 further moves. DFT took a few steps in 10 trials, and went on to relax 4. The search was for the whole molecule, and didn't look for its reactions, whose products may lie much lower. Starts were put in contact, so a barrier may lie between the gas and a structure here.", "known_errors": "Against 14 measured energies of small molecules on hydroxylated silica, r²SCAN+rVV10 failed our check. It missed them by 0.51 eV on average (95% of their mean), mostly binding too strongly, and changes between like cases by 0.30 eV (326%). The other methods' errors in the energies were 83% in rev-vdW-DF2, 78% in RPBE-D3, 101% in HSE06-D3 and 93% in ωB97M-V. All but one of those cases set a powder against the best site of a small patch of glass, which has deep hollows and strained Si. They leave out additions across a Si–O bond, by a rule made after the first results. On quartz, the one crystal, r²SCAN+rVV10's error was 5%. In 76 adsorptions of molecules on silicon and, less often, its oxide and nitride, mostly weak ones, the mean differences from our values corrected to CCSD(T) were 8% (0.05 eV) for r²SCAN+rVV10, 10% for rev-vdW-DF2, 12% for ωB97M-V, 15% for RPBE-D3 and 17% for HSE06-D3. In 70 random cases, two searches that were at least as thorough as this one differed by over 0.05 eV in five (by up to 1.2 eV, or about 50%), and in a sixth only one of them found a minimum with the molecule whole. So a lower structure is missed in a few per cent or more. In 25 cases, 1.3 to 2 times the area moved the energy by 0.02 eV on average (1%), and 0.19 at most. In 27 cases on nine crystalline faces, a slab half as thick again moved it by 0.01 eV on average (1%) and 0.08 at most, but on rutile TiO₂(110) the thickness moved it by up to 0.3 eV (12%).", "adsorption_energy_eV": {"r²SCAN+rVV10": -1.13, "rev-vdW-DF2": -1.05, "RPBE-D3": -1.07, "HSE06-D3": -1.12, "ωB97M-V": -1.06}, "agreement": "The 5 functionals agree on the sign. They span 0.08 eV, or 7% of r²SCAN+rVV10's value.", "log10_of_the_desorption_rate_per_s": {"about": "Only an estimate, which takes the binding energy for the barrier. Its prefactor of 1e16 per second is assumed, and could be off by two or three powers of ten. Each 0.1 eV of error in the energy is about another, and r²SCAN+rVV10 mostly binds too strongly, so the true rate is probably higher, and may lie outside the range. A reaction may come first.", "150 °C": {"r²SCAN+rVV10": 3, "range_over_the_functionals": [3, 3]}, "300 °C": {"r²SCAN+rVV10": 6, "range_over_the_functionals": [6, 7]}}, "in_r²SCAN+rVV10": {"geometry": {"about": "A bond here is a distance within 0.4 Å of the sum of two covalent radii, or 0.3 Å with H.", "binding": "No atom of it is within bonding distance of the surface. It accepts 1 hydrogen bond.", "hydrogen_bonds_ang": [{"surface O–H···N": 1.49}], "height_of_its_lowest_C_over_the_outermost_O_ang": 1.32, "its_most_changed_bonds_free_and_adsorbed_ang": {"C–N": [[1.464, 1.481], [1.466, 1.48]]}, "largest_move_in_the_slab_but_for_H_ang": {"O": 0.34}, "shortest_distance_to_its_periodic_images_ang": 6.65}, "parts_of_the_energy_eV": {"straining_the_slab": 0.44, "straining_the_adsorbate": 0.06, "joining_the_two_in_those_shapes": -1.63}, "rVV10's_term_within_the_whole_eV": -0.43, "bader_charges_e": {"net_on_the_adsorbate's_atoms": 0.14, "at_its_closest_bonds_before_and_after": {"surface H (which had bonds to 1 O)": [0.62, 0.61], "adsorbate N (which had bonds to 2 C and 1 H)": [-1.04, -1.06]}}, "dipole_of_the_free_adsorbate_debye": 1.01, "shift_of_the_vacuum_level_on_adsorption_eV": -0.66, "other_relaxed_structures": [{"binding": "No atom of it is within bonding distance of the surface. It accepts 1 hydrogen bond.", "energy_from_the_same_zero_eV": -1.09}, {"binding": "No atom of it is within bonding distance of the surface. It donates 1 hydrogen bond and accepts 1 hydrogen bond.", "energy_from_the_same_zero_eV": -0.97}], "structure": {"about": "In Å, from the slab's nearest atom, with z along the outward normal.", "cell_ang": [[12.857, 0.0, 0.0], [-2.052, 12.692, 0.0], [0.0, 0.0, 32.0]], "adsorbate": ["C -0.35 3.46 0.47", "C -1.21 2.32 1.01", "C -0.49 1.35 1.96", "C 0.02 2.04 3.22", "N 0.58 0.66 1.21", "C 1.40 -0.33 1.94", "C 0.53 -1.47 2.45", "C 2.49 -0.85 1.01", "C 3.45 0.22 0.50", "H 0.48 3.10 -0.14", "H 0.05 4.09 1.26", "H -0.95 4.10 -0.18", "H -1.61 1.74 0.17", "H -2.07 2.73 1.54", "H -1.21 0.58 2.24", "H 0.84 2.72 2.99", "H -0.78 2.62 3.68", "H 0.37 1.32 3.96", "H 1.21 1.37 0.84", "H 1.89 0.16 2.80", "H 1.15 -2.23 2.91", "H -0.20 -1.14 3.19", "H -0.02 -1.93 1.62", "H 2.02 -1.36 0.17", "H 3.06 -1.61 1.55", "H 4.27 -0.24 -0.06", "H 3.88 0.80 1.32", "H 2.96 0.92 -0.19"], "nearest_atoms_of_the_slab": ["H 0.00 0.00 0.00", "H -3.90 1.90 -0.77", "O -0.40 -0.44 -0.89", "O -2.62 4.54 -2.20", "O 4.88 -1.74 -2.21", "O 3.53 -3.42 -0.79", "O 1.14 1.37 -2.19", "H -2.71 -0.59 -0.90", "H -0.23 -2.80 -1.06", "O 2.27 -1.94 -2.63", "O -1.44 1.23 -2.65", "O 3.64 1.57 -2.90", "H 2.81 -4.05 -0.63", "O -0.10 4.74 -2.91", "O -4.21 2.80 -0.87", "O 1.59 5.75 -1.15", "O 5.41 2.67 -1.21", "Si -0.13 0.35 -2.27", "O 2.27 3.73 -2.76", "Si 3.63 -2.76 -2.26", "Si -1.57 5.36 -3.13", "Si 2.17 2.17 -3.15", "O -0.07 -3.75 -1.18", "O -3.63 -0.54 -1.21", "O 6.04 0.60 -2.77", "Si 1.44 5.12 -2.63", "Si 5.19 1.96 -2.67", "H 2.48 5.97 -0.85"]}}, "orbital_levels_from_the_vacuum_eV": {"about": "A thin slab's edges differ from a thick crystal's, and may be those of either face. An empty level within 1.2 eV of the vacuum is left out.", "r²SCAN+rVV10": {"clean_slab_over_the_whole_zone": {"highest_filled": -8.31, "lowest_empty": -1.59}, "free_adsorbate": {"highest_filled": -5.16}, "with_the_adsorbate_on_the_mesh": {"highest_filled": -6.36, "shares_of_those_on_the_adsorbate": [0.73]}}, "HSE06": {"clean_slab_over_the_whole_zone": {"highest_filled": -9.17, "lowest_empty": -1.4}, "free_adsorbate": {"highest_filled": -5.91}, "with_the_adsorbate_on_the_mesh": {"highest_filled": -7.07, "shares_of_those_on_the_adsorbate": [0.74]}}}, "runs_below": "They are those on the slab with its adsorbate, and any that ran out of memory. The references' had like inputs, and are left out with their warnings. The first steps were stopped after six on purpose, which the DFT code can call a failure.", "run_times": ["run in the DFT code that needed more memory, 4 runs: 50 to 148 s each on 8 vCPUs (AMD EPYC, Intel Xeon).", "relaxations with a learned potential, and not DFT (140 atoms): 36 s on one shared H100.", "search for poses with the learned potential PET-MAD-S 1.6.0 and D3 (140 atoms): 2,047 s on 16 vCPUs (AMD EPYC).", "r²SCAN+rVV10 first steps from several poses in the DFT code, 3 runs (140 atoms): 329 to 624 s each on 8 vCPUs (AMD EPYC).", "r²SCAN+rVV10 relaxation, 4 runs (140 atoms): 148 to 344 s each on 8 vCPUs (AMD EPYC).", "r²SCAN+rVV10 single point, 3 runs (140 atoms): 98 to 127 s each on 16 vCPUs (AMD EPYC).", "rev-vdW-DF2 and RPBE single points (140 atoms): 74 s on 8 vCPUs (AMD EPYC).", "HSE06 single point (140 atoms): 13 s on one H200.", "ωB97M-V single point (140 atoms): 19 s on one H200."]}